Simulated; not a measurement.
{"material": "amorphous In₉₁Zn₉ oxide", "family": "amorphous oxide semiconductors", "design": {"base": "In", "second": "Zn", "second_percent": 9, "third": null, "third_percent": 0, "fourth": null, "fourth_percent": 0}, "nominal_atomic_percent": {"In": 37.07, "O": 59.27, "Zn": 3.67}, "method": "One cell of this glass, which learned potentials quenched from the melt and DFT then relaxed. One cell's values scatter about the glass's. Springs kept the hot anions from pairing. So fast a quench leaves more disorder than a real glass has, and the composition may really crystallise or unmix. VASP then calculated the cells in r²SCAN+rVV10 at one k-point, without spin. A cell counts as relaxed if no force is over 0.15 eV/Å. A learned potential proposes how the ions follow a strain or a field, and directions in which it slides are pinned. That can leave one cell's modulus a fifth too high. The moduli are Voigt's averages, an upper bound. Neighbours are counted within 1.32 times the cation's usual distance to its three nearest anions, and their means are over the cations. The mean bond length averages each kind of bond's median. The formation energy is from the elements' crystals and molecules, whose runs had their own cutoff and k-meshes, with no correction. The electrons' responses are plain r²SCAN's. The spectrum is of independent electrons on a finer mesh, with the empty bands raised by HSE06's shift. Tauc's line is fitted where α is 30,000 to 200,000 per cm, and no gap is given where it ends well below the cells' lowest transitions. The index is at 633 nm, from ε∞ in a finite field, with that spectrum's dispersion.", "check_against_measurements": {"summary": "Against measurements on dense films and bulk glasses of oxides and oxynitrides, this method's mean error, and its root-mean-square error in a change, were: density 1% low and 5% (45 cases); Young's modulus 18% low and 21% (29 cases); index 1% high and 3% (34 cases); dielectric constant κ 3% low and 37% (76 cases); Tauc gap 13% low and 23% (31 cases, and 1 with no value). Over amorphous materials of all sorts, they were 1% high and 2% for 50 bond lengths, and 1% high and 13% for 53 coordination numbers. No formation energy or thermal conductivity was compared.", "properties": {"density": {"bar": "met", "least_change_taken_as_resolved": "12%"}, "Young's modulus": {"bar": "missed, with an error in a change of 21% (23% among films), against a bar of 11% and 64% for predicting no change", "least_change_taken_as_resolved": "26%"}, "refractive index": {"bar": "missed, with an error in a change of 4.1% among films, against a bar of 3.5% and 19% for predicting no change", "least_change_taken_as_resolved": "7%"}, "dielectric constant κ": {"bar": "missed, with an error in a change of 37% (45% among films), against a bar of 15% and 90% for predicting no change", "least_change_taken_as_resolved": "57%"}, "mean bond length": {"bar": "missed, with an error in a change of 2.7% among films, against a bar of 2% and 22% for predicting no change", "least_change_taken_as_resolved": "4%"}, "mean coordination number": {"bar": "missed, with an error in a change of 13% (15% among films), against a bar of 10% and 69% for predicting no change", "least_change_taken_as_resolved": "17%"}}}, "atoms_in_the_cell": {"In": 38, "O": 61, "Zn": 4}, "density_g_per_cm3": 6.845, "youngs_modulus_gpa": 109.689, "mean_coordination": 5.476, "mean_bond_length_angstrom": 2.151, "formation_energy_ev_per_atom": -1.755, "bulk_modulus_gpa": 119.604, "shear_modulus_gpa": 40.712, "failures": [], "structure_from_the_learned_potential": {"cubic_cell_side_angstrom": 11.105, "positions_angstrom": {"In": [[5.048, 6.487, 10.113], [3.64, 5.487, 1.608], [2.917, 10.998, 5.364], [2.54, 5.756, 5.06], [4.535, 11.06, 2.638], [5.337, 9.348, 8.294], [5.167, 4.852, 6.753], [2.757, 8.703, 0.077], [3.387, 0.679, 10.888], [0.587, 3.046, 0.202], [7.718, 7.084, 7.635], [0.518, 5.233, 2.568], [6.766, 0.527, 5.235], [2.39, 8.294, 7.719], [6.582, 5.209, 3.76], [6.553, 0.614, 11.051], [8.382, 10.989, 7.694], [0.9, 1.277, 2.911], [8.324, 10.873, 2.495], [0.232, 10.752, 0.345], [1.673, 8.449, 3.586], [9.065, 2.031, 9.608], [3.355, 3.853, 9.217], [4.279, 2.876, 4.345], [0.883, 3.062, 5.861], [10.705, 5.017, 8.571], [6.764, 8.068, 1.941], [8.298, 3.498, 6.147], [1.097, 0.465, 8.457], [10.239, 7.987, 1.585], [6.033, 3.522, 0.841], [4.913, 8.035, 4.988], [8.638, 5.471, 11.084], [10.557, 8.284, 8.681], [10.714, 0.004, 5.652], [4.6, 1.105, 7.776], [8.799, 2.981, 2.925], [8.113, 9.006, 10.344]], "O": [[3.771, 8.299, 9.279], [4.35, 4.359, 10.977], [9.304, 6.478, 9.077], [10.376, 3.919, 6.905], [7.626, 4.528, 1.86], [6.077, 3.682, 5.199], [8.658, 4.681, 4.39], [10.242, 9.067, 10.706], [1.663, 1.182, 6.538], [2.934, 3.797, 5.724], [3.036, 1.26, 3.563], [5.082, 0.031, 9.589], [8.705, 10.371, 5.518], [8.239, 0.051, 9.844], [2.513, 7.718, 5.715], [10.938, 1.834, 4.562], [1.089, 10.332, 4.393], [10.255, 0.746, 7.544], [1.841, 10.348, 10.114], [10.985, 1.346, 10.118], [1.322, 4.227, 9.615], [6.768, 5.15, 10.217], [8.323, 7.402, 0.697], [5.999, 8.083, 6.718], [9.179, 7.245, 6.067], [10.93, 7.139, 3.442], [10.714, 3.234, 2.145], [10.369, 0.163, 2.095], [4.055, 5.662, 8.323], [2.85, 6.684, 0.034], [1.129, 8.955, 1.548], [2.472, 6.494, 3.08], [4.953, 1.503, 1.08], [1.898, 4.293, 1.357], [7.078, 9.892, 0.891], [4.655, 5.962, 5.027], [3.93, 10.086, 0.971], [6.672, 7.347, 3.886], [0.955, 6.841, 8.675], [3.737, 9.461, 3.977], [7.74, 1.577, 1.756], [0.696, 9.567, 7.565], [1.669, 1.288, 0.976], [2.865, 1.732, 9.107], [3.599, 10.189, 7.193], [0.621, 4.895, 4.707], [7.953, 2.305, 7.832], [8.752, 8.893, 2.905], [6.377, 10.983, 7.201], [4.928, 4.139, 2.721], [8.662, 8.981, 8.238], [7.091, 2.524, 10.419], [6.517, 7.949, 9.409], [8.171, 1.927, 4.693], [7.217, 5.058, 7.306], [5.245, 6.908, 1.148], [10.75, 6.063, 0.726], [4.723, 1.18, 5.578], [6.362, 10.572, 3.515], [9.821, 3.888, 10.254], [5.024, 3.12, 8.064]], "Zn": [[1.203, 5.992, 10.617], [6.773, 3.708, 8.863], [8.559, 8.494, 4.787], [10.063, 5.981, 4.973]]}}, "structure_relaxed_by_dft": {"cubic_cell_side_angstrom": 11.076, "positions_angstrom": {"In": [[5.034, 6.475, 10.08], [3.624, 5.466, 1.602], [2.87, 10.969, 5.345], [2.566, 5.734, 5.036], [4.508, 11.032, 2.642], [5.334, 9.34, 8.285], [5.137, 4.809, 6.708], [2.759, 8.677, 0.095], [3.37, 0.683, 10.861], [0.603, 3.048, 0.181], [7.686, 7.058, 7.624], [0.523, 5.209, 2.567], [6.737, 0.517, 5.218], [2.411, 8.245, 7.709], [6.57, 5.216, 3.752], [6.51, 0.606, 11.023], [8.356, 10.982, 7.674], [0.89, 1.368, 2.875], [8.294, 10.862, 2.513], [0.225, 10.724, 0.347], [1.66, 8.423, 3.592], [9.02, 2.039, 9.619], [3.346, 3.849, 9.188], [4.279, 2.851, 4.303], [0.924, 3.053, 5.897], [10.654, 4.998, 8.547], [6.735, 8.074, 1.951], [8.279, 3.473, 6.123], [1.092, 0.439, 8.407], [10.214, 7.966, 1.592], [6.006, 3.5, 0.865], [4.901, 8.038, 4.981], [8.599, 5.466, 11.065], [10.521, 8.265, 8.617], [10.557, 0.004, 5.506], [4.529, 1.102, 7.728], [8.77, 2.986, 2.924], [8.103, 8.98, 10.323]], "O": [[3.784, 8.271, 9.274], [4.346, 4.355, 10.941], [9.269, 6.469, 9.062], [10.346, 3.893, 6.888], [7.607, 4.537, 1.856], [6.092, 3.634, 5.159], [8.648, 4.67, 4.377], [10.229, 9.032, 10.669], [1.813, 1.266, 6.589], [3.002, 3.804, 5.732], [2.993, 1.273, 3.545], [5.054, 0.047, 9.559], [8.603, 10.295, 5.471], [8.217, 0.054, 9.827], [2.535, 7.685, 5.7], [10.951, 1.857, 4.571], [1.053, 10.283, 4.412], [10.255, 0.709, 7.431], [1.84, 10.311, 10.088], [10.941, 1.336, 10.063], [1.312, 4.227, 9.588], [6.751, 5.157, 10.163], [8.292, 7.386, 0.717], [5.977, 8.059, 6.71], [9.174, 7.216, 6.079], [10.901, 7.101, 3.446], [10.677, 3.221, 2.127], [10.329, 0.202, 2.101], [4.03, 5.657, 8.274], [2.827, 6.656, 0.037], [1.127, 8.938, 1.559], [2.478, 6.488, 3.074], [4.918, 1.507, 1.098], [1.926, 4.204, 1.436], [7.065, 9.88, 0.897], [4.692, 5.954, 4.979], [3.947, 10.057, 0.964], [6.7, 7.362, 3.907], [0.947, 6.806, 8.626], [3.707, 9.439, 3.963], [7.662, 1.596, 1.79], [0.733, 9.517, 7.558], [1.653, 1.284, 0.952], [2.837, 1.748, 9.111], [3.589, 10.149, 7.165], [0.655, 4.857, 4.713], [7.951, 2.276, 7.811], [8.759, 8.887, 2.896], [6.345, 10.967, 7.193], [4.922, 4.132, 2.713], [8.627, 8.975, 8.207], [7.061, 2.52, 10.406], [6.507, 7.934, 9.394], [8.214, 1.864, 4.685], [7.192, 5.035, 7.26], [5.218, 6.909, 1.166], [10.736, 6.043, 0.728], [4.711, 1.154, 5.517], [6.328, 10.5, 3.508], [9.79, 3.886, 10.243], [5.012, 3.099, 8.031]], "Zn": [[1.173, 6.028, 10.542], [6.746, 3.695, 8.837], [8.467, 8.407, 4.758], [10.064, 5.956, 4.978]]}}, "run_times": ["melt and quench on the learned potential PET-MAD-S 1.6, 5 runs (98 to 103 atoms): 2,167 to 8,448 s each on 16 vCPUs (AMD EPYC, Intel Xeon).", "r²SCAN+rVV10 relaxation in VASP, 6 runs (98 to 103 atoms): 786 to 6,295 s each on 16 vCPUs (AMD EPYC, Intel Xeon).", "r²SCAN response to a field in VASP, 4 runs (98 to 103 atoms): 2,109 to 2,562 s each on 16 vCPUs (AMD EPYC, Intel Xeon).", "r²SCAN+rVV10 force constants in VASP, 4 runs (98 to 103 atoms): 1,446 to 2,464 s each on 16 vCPUs (AMD EPYC).", "r²SCAN+rVV10 elastic constants in VASP, 6 runs (98 to 103 atoms): 2,240 to 4,182 s each on 16 vCPUs (AMD EPYC).", "HSE06 levels in VASP, 4 runs (98 to 103 atoms): 287 to 356 s each on 16 vCPUs (AMD EPYC, Intel Xeon).", "r²SCAN optical spectrum in VASP, 4 runs (98 to 103 atoms): 1,198 to 3,086 s each on 16 vCPUs (AMD EPYC, Intel Xeon).", "melt and quench on the learned potential PET-MAD-S 1.6 (101 atoms): 14,537 s on 4 vCPUs (AMD EPYC)."]}